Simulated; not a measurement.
{"formula": "Y8Mg2In", "space_group": "C2/m", "property": "magnetic ground state among collinear orders", "method": {"name": "r²SCAN", "program": "dft", "known_error": "On metals with no moment on V to Ni or in an f shell in our tests, it told rightly whether a magnet has a net moment or is an antiferromagnet in 4 of 7, gave moments to 7 of 18 that have no magnetic order, and made weak magnets' moments several times too large. Its competing phases and elements may have used any of our builds. Put on one zero, their energies agreed within 0.13 meV per atom in nine of ten, but about one magnetic run in fifty ended in another state."}, "notes": ["The moments are spins alone, and a site's is that within a sphere whose radius is about 0.4 of its atom's shortest bond.", "A label such as Y1 counts that element's sites, in the structure's order.", "The polarisation is averaged over about 0.1 eV."], "caution": "Some of these results are doubtful; see the notes after them.", "values": {"magnetic_order": "ferromagnetic", "kind_of_order_is_decided_in_this_method": false, "net_moment_μB_per_formula_unit": 0.3, "magnetisation_T": 0.011, "site_moments_μB": {"Y1": 0.05, "Y4": 0.08}, "spin_polarisation_at_fermi_level_percent": 11, "list_of_orders": [{"order": "parallel spins", "energy_meV_per_magnetic_atom": 0}, {"order": "no moments", "energy_meV_per_magnetic_atom": 1.2}]}, "structure": {"cell": {"a": 16.474, "b": 5.358, "c": 8.612, "beta": 120.34}, "sites": [["Y", "4i", 0.0942, 0, 0.4523], ["Y", "4i", 0.1812, 0, 0.9466], ["Y", "4i", 0.3635, 0, 0.8164], ["Y", "4i", 0.4348, 0, 0.2802], ["Mg", "4i", 0.2733, 0, 0.3832], ["In", "2a", 0, 0, 0]], "relaxed_in": "r²SCAN", "starting_structure": "a calculated one from the Alexandria database"}, "ground_state": {"method": "r²SCAN", "program": "dft", "energy_above_hull_meV_per_atom": 36}, "notes_on_the_results": {"notes": ["By their coarse meshes of k-points, the list's energies can be several meV off.", "The magnetic order is undecided, since the lowest states are too close to rank with confidence. One of them has no moments, and the values are for another. DFT often gives a metal weak moments that the real one lacks, so this one's may not be real.", "This is the lowest state found from ten collinear starts. The list's distances and energies, per magnetic atom, are from rougher runs with fewer k-points, on the structure relaxed from parallel spins. With the full k-points, and relaxed only where that promised a gain, the best other state lies 1.8 meV per magnetic atom higher. The atoms that count as magnetic here are half of the Y."]}}